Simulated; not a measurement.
{"material": "amorphous Hf₄₂Al₂₂La₁₉Zr₁₇ oxide", "nominal_atomic_percent": {"Al": 7.87, "Hf": 15.03, "La": 6.8, "O": 64.22, "Zr": 6.08}, "how_its_cells_were_made": "The learned potential PET-MAD-S 1.6 cooled 6 melts of about 100 atoms (starting temperature 4100 to 4500 K) at 90 to 99 K/ps, with its pressure corrected to DFT's, to 45% of their starting temperature, and then to 300 K in a few ps. VASP, in r²SCAN+rVV10 without spin, then relaxed each glass's atoms and volume at 0 K. Springs kept the hot anions from pairing. So fast a quench leaves more disorder than a real glass has, and the composition may really crystallise or unmix.", "cell": "Number 4 of 6. One cell's values scatter about the glass's.", "atoms_in_the_cell": {"Al": 7, "Hf": 15, "La": 7, "O": 63, "Zr": 6}, "structure": {"method": "A learned potential's quench, last relaxed in r²SCAN+rVV10 by our DFT code.", "cubic_cell_side_angstrom": 10.782, "positions_angstrom": {"Al": [[7.22, 5.57, 9.31], [7.48, 8.99, 2.59], [0.37, 4.43, 7.49], [10.03, 2.65, 5.48], [1.08, 10.57, 1.67], [8.47, 4.18, 0.5], [5.32, 0.15, 6.09]], "Hf": [[7.91, 8.84, 5.57], [5.81, 0.29, 1.09], [3.05, 5.48, 2.4], [5.51, 3.33, 10.62], [2.67, 5.59, 9.09], [5.46, 5.63, 6.37], [8.41, 5.56, 5.81], [7.0, 5.94, 2.9], [4.53, 8.34, 3.69], [2.43, 3.66, 5.14], [10.59, 4.29, 3.03], [0.6, 1.45, 8.12], [3.58, 2.12, 2.48], [3.81, 2.54, 7.86], [10.43, 7.55, 7.47]], "La": [[3.06, 10.02, 9.09], [0.23, 7.73, 3.81], [7.58, 2.49, 7.72], [5.18, 7.54, 0.23], [1.43, 3.04, 0.15], [7.02, 2.39, 4.01], [2.19, 10.45, 5.5]], "O": [[1.76, 9.57, 0.41], [10.43, 1.59, 9.86], [10.0, 3.7, 1.19], [9.43, 7.34, 5.55], [7.24, 4.32, 1.78], [1.52, 5.91, 7.28], [7.21, 7.45, 9.39], [5.53, 9.21, 2.0], [5.69, 5.4, 10.27], [7.72, 10.64, 1.96], [3.32, 8.88, 7.15], [2.98, 7.55, 9.79], [5.08, 6.37, 2.54], [7.52, 3.72, 9.85], [4.23, 3.88, 1.71], [8.15, 0.17, 4.94], [6.98, 4.95, 7.61], [10.12, 2.88, 7.32], [2.86, 5.48, 4.46], [8.9, 8.88, 7.51], [0.82, 10.08, 3.38], [1.07, 10.41, 7.78], [2.63, 8.33, 4.4], [3.1, 1.93, 4.46], [7.64, 7.48, 1.59], [5.33, 1.23, 2.85], [3.63, 3.87, 9.5], [9.03, 9.06, 3.62], [6.45, 9.77, 6.85], [9.04, 5.52, 3.69], [8.59, 9.52, 10.44], [7.09, 1.78, 0.52], [9.75, 5.58, 7.38], [4.19, 3.88, 6.32], [8.71, 5.7, 10.44], [4.08, 6.19, 7.7], [4.41, 1.61, 0.49], [9.58, 2.43, 3.63], [0.04, 1.05, 5.44], [10.24, 0.46, 1.58], [2.33, 1.61, 9.12], [3.03, 7.57, 1.94], [1.83, 3.01, 7.01], [4.62, 10.06, 4.73], [0.94, 4.37, 9.16], [6.1, 1.72, 5.97], [5.6, 9.82, 10.07], [10.5, 7.99, 1.38], [0.34, 4.07, 5.12], [6.73, 8.12, 3.98], [6.55, 4.96, 4.65], [5.51, 2.35, 8.85], [8.01, 0.56, 8.91], [2.1, 1.16, 1.65], [7.09, 7.01, 6.3], [0.89, 5.92, 2.5], [0.04, 7.51, 9.52], [1.87, 3.62, 2.84], [2.31, 5.5, 0.39], [8.43, 3.46, 5.66], [0.93, 8.24, 6.16], [4.69, 7.11, 5.29], [3.93, 0.65, 7.12]], "Zr": [[7.26, 9.49, 8.72], [1.53, 7.55, 0.54], [8.84, 0.7, 0.1], [2.83, 7.27, 6.22], [9.14, 7.63, 10.78], [9.76, 0.3, 3.69]]}}, "density": {"method": "The volume that VASP's r²SCAN+rVV10 gave after the learned potential's quench.", "known_error": "It was 4% from the measured density (root mean square) in 45 oxide glasses and dense films.", "g_per_cm3": 7.15}, "thermal_conductivity": {"method": "Calculated by the harmonic theory of Allen and Feldman, in r²SCAN+rVV10 without spin, by our plane-wave PAW DFT code. That relaxed the cell's atoms again at its volume, to 0.003 eV/Å, and found its force constants by perturbation theory, at 500 eV and Γ. They were interpolated to 4×4×4 wavevectors, with the long-ranged forces of the Born charges. A mode's diffusivity sums its couplings to the others by the heat flux, and we gave that sum's delta function a Gaussian's standard deviation of 1.2 meV, which is four spacings of the lower half of the modes. The modes have Bose–Einstein statistics, and the structure is frozen at every temperature. Anharmonicity, the long free paths of sound waves, any electrons' heat and a film's interfaces are left out.", "known_error": "It usually reads low, and it failed its check on films. For about 55 bulk oxide glasses at room temperature, it gave a median 0.8 of the measured value, and 0.65 to 1.1 for eight in ten. About a quarter of those were measured as diffusivities, which we multiplied by our own heat capacities. For 19 oxide and nitride films the median was 0.8 too, but that range was 0.5 to 1.6, and it predicted the changes between one laboratory's films no better than assuming none. In–Zn and In–Ga–Zn oxides read 0.45 to 0.75, and no oxide of Hf or Zr could be checked. Other temperatures are nearly unchecked, and the cold values can be much lower still, as Si₃N₄'s was at 100 K.", "at_300_k_w_per_m_k": 0.822, "along_x_y_and_z_at_300_k_w_per_m_k": [0.787, 0.828, 0.85], "by_temperature_w_per_m_k": {"100 K": 0.386, "150 K": 0.546, "200 K": 0.669, "250 K": 0.758, "300 K": 0.822, "400 K": 0.901, "500 K": 0.945, "600 K": 0.971}}, "dielectric_response": {"method": "Perturbation theory in r²SCAN+rVV10 by our DFT code, on a shifted 2×2×2 mesh, with the ions' part from the harmonic modes at Γ. One soft mode can dominate that part in a cell.", "known_error": "These weren't themselves checked against measurements. In 356 oxide cells both constants were a median 2% above those of a method in VASP, whose static constant erred by about 25% against measured oxides. That one was 1.6 to 1.8 times too high for five of nine films with much La or Zr, and only 0.4 to 0.6 of the four highest measured constants, those of Nb₂O₅, SrTa₂O₆, LaLuO₃ and a bismuth borate.", "electronic_dielectric_constant": 4.14, "static_dielectric_constant": 18.2, "mean_born_charges_e": {"Al": 2.99, "Hf": 4.8, "La": 4.19, "O": -2.41, "Zr": 4.91}}, "run_times": ["r²SCAN+rVV10 relaxation, perturbation theory with a field and Allen–Feldman sums in our DFT code (98 atoms): 660 s on 16 vCPUs (AMD EPYC)."]}